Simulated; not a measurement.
{"formula": "Cu2P2O7", "space_group": "C2/c", "property": "surface energy and band edges", "of": {"face": "(1 1 0)", "termination": "3 O, with Cu at 0.19 Å beneath it as cut"}, "method": {"name": "r²SCAN on a slab, with HSE06 for the band edges that are marked so", "program": "dft", "known_error": "Magnets with a gap are untested, and on ten faces of other crystals ionisation energies were on average 0.8 eV too low in r²SCAN and 0.4 eV off in HSE06, and up to 1.7 and 1.1 too low."}, "notes": ["The slab was started in the crystal's magnetic order, and no other was tried at the face.", "The band edges are the crystal's own, and leave out the face's states in the gap.", "The moments are sizes, for each element's outermost atoms, however deep those lie. Each is within a sphere whose radius is about 0.4 of its atom's shortest bond, so a change in that bond at the face changes the value by that alone.", "The cut breaks 12.5 Cu–O (1.98 to 2.32 Å) bonds per nm², for the two new faces together.", "The slab's atoms weren't shaken in DFT, so any distortion that orders the orbitals at the face may have been missed. In our tests with a U on six faces whose ions have a choice of orbitals, shaking lowered two surface energies, by 12 and 23%.", "The slab is bare and stoichiometric. A learned potential (PET-OMat) chose its cut and starting positions, from which r²SCAN relaxed it, with its middle held. A reconstruction may have been missed.", "The remaining notes are on the crystal's structure and ground state.", "r²SCAN can choose the wrong magnetic order, or give one to a crystal that really has none."], "caution": "The crystal's structure or ground state is in some doubt; see the notes after the results.", "values": {"surface_energy_J_per_m2": 0.58, "ionisation_energy_eV": 6.81, "electron_affinity_eV": 5.2, "ionisation_energy_hse06_eV": 8.05, "electron_affinity_hse06_eV": 3.72, "gap_at_face_eV": 0.94, "empty_surface_states_below_conduction_bottom_eV": 0.67, "tensile_surface_stress_averaged_over_directions_N_per_m": 2.2, "outer_atoms_move_out_from_slab_middle_A": {"O": -0.02}, "moment_within_spheres_of_topmost_atoms_μB": {"Cu": 0.64}, "their_moment_within_spheres_in_the_crystal_μB": {"Cu": 0.72}}, "structure": {"cell": {"a": 7.034, "b": 8.111, "c": 9.225, "beta": 110.72}, "sites": [["Cu", "8f", 0.0244, 0.1867, 0.4915], ["P", "8f", 0.1925, 0.4887, 0.7067], ["O", "4e", 0, 0.5599, 0.25], ["O", "8f", 0.1277, 0.0009, 0.137], ["O", "8f", 0.164, 0.3509, 0.121], ["O", "8f", 0.2229, 0.3432, 0.6134]], "relaxed_in": "r²SCAN", "starting_structure": "a measured one from the Crystallography Open Database", "slab": {"atoms": 176, "thickness_A": 20.4, "surface_cell": {"a": 9.23, "b": 10.74, "gamma": 76.6}}}, "ground_state": {"method": "r²SCAN", "program": "dft", "energy_above_hull_meV_per_atom": 0, "magnetic_order": "antiferromagnetic"}, "notes_on_the_results": {"notes": ["The remaining notes are on the crystal's structure and ground state.", "Without a U, the gap in r²SCAN of a compound with moments on an open d shell can be several times too narrow."]}, "run_times": {"this_property": ["The learned potential PET-OMat, first guess at the structure, which DFT may not use (44 atoms): 12 s on 4 vCPUs (Intel Xeon).", "The learned potential PET-OMat, screening and relaxations of candidate slabs, 5 runs: from 9 s (at most 96 atoms) to 19 min (at most 200 atoms, 8 faces) on 16 vCPUs (AMD EPYC), summing to 34 min.", "r²SCAN relaxation in a fixed cell, 6 runs (spin-polarised, cell with vacuum): from 2.7 min (88 atoms, 6 k-points, 8 steps) to 11 min (176 atoms, 9 k-points, 7 steps) on 16 vCPUs (Intel Xeon), summing to 30 min.", "r²SCAN single point, 12 runs (spin-polarised): from 10 s (44 atoms, 3×3×3 k-mesh) to 6.7 min (176 atoms, 12 k-points, cell with vacuum) on 16 vCPUs (Intel Xeon), summing to 29 min.", "r²SCAN single point with band energies, 4 runs (spin-polarised): from 18 s (44 atoms, 20 k-points, bands at 1 k-point) to 10 min (176 atoms, 12 k-points, bands at 14 k-points, cell with vacuum) on 16 vCPUs (Intel Xeon), summing to 26 min.", "HSE06 single point with band energies (44 atoms, 20 k-points, bands at 3 k-points, spin-polarised): 66 s on 32 vCPUs (AMD EPYC).", "HSE06 single point, 3 runs (4 k-points, spin-polarised, cell with vacuum): from 5.6 min (88 atoms) to 12 min (132 atoms) on 16 vCPUs (Intel Xeon), summing to 27 min.", "Together these used 39 vCPU-hours.", "These runs were for 3 cuts of its faces together."]}}